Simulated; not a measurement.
{"formula": "SrGeTeO6", "space_group": "P312", "property": "orbital make-up of the electronic states", "method": {"name": "r²SCAN, with Löwdin's projections of the states", "program": "our DFT code", "known_error": "In our tests on 61 crystals, our DFT code and VASP agreed within 0.05 eV on a centre and 1 point on a share nine times in ten, but another choice of orbitals often changes a share by 10 to 60% of itself, and typically moves a centre by 0.1 eV, or by 0.3 for an early metal's d and 0.7 for a metal's p."}, "notes": ["Our DFT code projects the states on free atoms' orbitals, made orthogonal by Löwdin's method, and our own script averages over energy, so counts and shares are approximate.", "A shell's centre is the mean energy of the middle 80% of its filled states, over all its element's atoms, and its marks are the means around their 10% and 90% points. Its count includes its share of the bonds, so a formally empty shell has one too.", "What a shell has below the lowest energy that is counted, as in the 2s bands of N, O and F, is left out, so its count can be short.", "Energies are from the valence-band top, and states are counted down to −12 eV, or −17 for Ge 4s and Te 5s. A shell may have gaps between its marks, so its centre is a mean and needn't be a level. Weight in a distant band can pull a mark far out, and the centre too.", "The shares of the highest filled and the lowest empty state are means over any states that are degenerate with them. Those within 0.3 eV can differ, since a flatter band nearby can outweigh that state.", "The rest of the states lies in shells that aren't named, such as most elements' outer s, or in no orbital, as between the atoms. At the lowest empty state it is so large that the named shells are a poor description. Most metals' empty p shells aren't projected on, so their neighbours' counts and shares take in part of that weight.", "The empty d shell of Sr is projected on for the shares, and not for the counts.", "The d shell of Sr is wide enough to take in part of the neighbours' states, so its weight in the filled states can be too high.", "These states are calculated without spin–orbit coupling, which would split Te 5p.", "The remaining notes are on the crystal's structure and ground state.", "The gap in r²SCAN is typically 20 to 30% too narrow, by our tests."], "structure": {"cell": {"a": 5.079, "c": 5.44}, "sites": [["Sr", "1a", 0, 0, 0], ["Ge", "1d", "1/3", "2/3", 0.5], ["Te", "1f", "2/3", "1/3", 0.5], ["O", "6l", 0.004, 0.3823, 0.6977]], "relaxed_in": "r²SCAN", "starting_structure": "a measured one from the Crystallography Open Database"}, "values": {"filled_shells": {"Ge 4s": {"electrons_per_atom": 0.6, "centre_eV": -6.92, "lower_mark_eV": -9.5, "upper_mark_eV": -5.9}, "Ge 4p": {"electrons_per_atom": 0.9, "centre_eV": -3.88, "lower_mark_eV": -5.4, "upper_mark_eV": -2.2}, "Te 5s": {"electrons_per_atom": 0.7, "centre_eV": -8.96, "lower_mark_eV": -9.7, "upper_mark_eV": -7.3}, "Te 5p": {"electrons_per_atom": 1.3, "centre_eV": -4.66, "lower_mark_eV": -5.5, "upper_mark_eV": -2.9}, "O 2p": {"electrons_per_atom": 5.0, "centre_eV": -1.84, "lower_mark_eV": -5.3, "upper_mark_eV": -0.2}}, "shares_within_0.3_eV_of_the_valence_band_top_percent": {"O 2p": 97, "Sr 4d": 1, "the rest": 2}, "shares_within_0.3_eV_of_the_conduction_band_bottom_percent": {"O 2p": 32, "Te 5s": 23, "Ge 4s": 6, "Sr 4d": 1, "the rest": 38}, "shares_of_the_highest_filled_state_percent": {"O 2p": 98, "the rest": 2}, "shares_of_the_lowest_empty_state_percent": {"O 2p": 28, "Te 5s": 21, "Ge 4s": 6, "the rest": 44}}, "ground_state": {"method": "r²SCAN", "program": "our DFT code", "energy_above_hull_meV_per_atom": 0, "magnetic_order": "none"}, "run_times": {"this_property": ["Our DFT code, r²SCAN single point with density of states, 2 runs (9 atoms, 180 k-points, 1,690-point k-mesh for the density of states): 8 to 15 s each on 16 vCPUs.", "Of these, the runs added for the analysis of the shells used 2.1 vCPU-minutes.", "Of these, the runs added for the analysis of the band edges used 4.0 vCPU-minutes."]}}